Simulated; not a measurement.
{"formula": "Na2TlIn6", "space_group": "R-3m", "property": "plasma frequency and Fermi velocity", "method": {"name": "r²SCAN", "program": "The DFT code and BoltzTraP2 26.3.1", "known_error": "In our tests on 28 metals, its plasma frequencies missed the measured ones by 13% in the median and were mostly too high, most of all in the magnets Fe and FeSn, at 1.7 and 2.6 times the measured."}, "notes": ["BoltzTraP2 interpolated the bands from 4976 irreducible k-points. The sums over the Fermi surface are at 300 K, without spin–orbit coupling. The plasma frequency is Drude's, unscreened. All electrons are taken to have one mean free path λ, which isn't calculated. Correlations that make electrons heavier are left out."], "values": {"plasma_frequency_eV": 4.89, "rms_fermi_velocity_1e5_m_per_s": 8.14, "resistivity_times_mean_free_path_1e-16_ohm_m2": 17.9, "lowest_plasma_frequency_eV": 4.39, "highest_plasma_frequency_eV": 5.74, "resistivity_times_mean_free_path_along_best_axis_1e-16_ohm_m2": 14.2, "resistivity_times_mean_free_path_along_worst_axis_1e-16_ohm_m2": 20.7}, "structure": {"cell": {"a": 8.933, "c": 10.452}, "sites": [["Na", "6c", 0, 0, 0.3301], ["Tl", "3a", 0, 0, 0], ["In", "18g", 0.3328, 0, 0.5]], "relaxed_in": "r²SCAN", "starting_structure": "a calculated one from the Alexandria database"}, "ground_state": {"method": "r²SCAN", "program": "dft", "energy_above_hull_meV_per_atom": 36, "magnetic_order": "none"}, "notes_on_the_results": {"notes": ["The plasma frequency is 4.39 eV in the ab plane and 5.74 along c, with a root mean square of 4.89. On their own k-mesh, these sums have 0.37 states per eV and atom at the Fermi level.", "The resistivity times λ is 20.7 × 10⁻¹⁶ Ω m² in the ab plane and 14.2 along c, with a harmonic mean of 17.9."]}, "run_times": {"this_property": ["r²SCAN single point with band energies (9 atoms, 196 k-points, bands at 58 k-points): 12 s on 4 vCPUs (AMD EPYC).", "r²SCAN single point with band energies, 11 runs (9 atoms, 196 k-points): from 7 s (bands at 320 k-points) to 79 s (bands at 2,488 k-points) on 16 vCPUs, summing to 4.2 min.", "BoltzTraP2, band interpolation and Boltzmann transport, 5 runs (9 atoms, 7 bands): from 7 s (290 irreducible k-points) to 23 s (1,782 irreducible k-points) on 4 vCPUs (AMD EPYC), summing to 57 s.", "BoltzTraP2, band interpolation and Boltzmann transport (9 atoms, 7 bands, 4,976 irreducible k-points): 1.7 min on 32 vCPUs (AMD EPYC).", "Together these used 2.1 vCPU-hours."]}}